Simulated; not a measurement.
{"formula": "Cs2Te2", "space_group": "Pbam", "property": "point defect", "of": {"defect": "Cs vacancy"}, "method": {"name": "HSE06 supercell at one k-point, with the atoms held where r²SCAN+rVV10 left them after a search in PBEsol, and corrected for its size", "program": "VASP 6.6.1, with our DFT code for the band gap and the permittivities, and pydefect 0.10.1 for the correction", "known_error": "This sort of defect wasn't checked systematically, but donors' levels deeper than 0.1 eV were 0.3 eV from measured ones on average, and anion vacancies' 0.5 eV; it binds localised holes less deeply than our study in r²SCAN, by up to 2 eV in the widest gaps."}, "notes": ["Charges from +3 to −1 were calculated, in a supercell of 48 atoms whose images lie 12.1 Å apart. There, at one mean-value k-point, away from Γ, VASP relaxed nine defect structures with PBEsol, and then, with r²SCAN+rVV10, the best at each charge that the defect held. A relaxation stops, often at its first step in the second functional, once it is predicted to gain under 4 meV more in the first or 8 meV in the second, and that gain is counted. One that runs out of steps may have up to 50 meV left. The size correction (after Kumagai and Oba) uses a static permittivity of 6.8 to 9.4 by axis.", "The remaining notes are on the crystal's structure and ground state.", "The gap in r²SCAN+rVV10 is typically 20 to 30% too narrow, by our tests."], "caution": "Some of these results are doubtful; see the notes after them.", "values": {"host_band_gap_eV": 1.83, "stable_charges": [0, -1], "further_charges_may_be_stable": true, "transition_levels": [{"charges": "0/-1", "above_valence_band_eV": null, "below_conduction_band_eV": null}]}, "structure": {"cell": {"a": 6.075, "b": 11.538, "c": 4.993}, "sites": [["Cs", "4g", 0.1645, 0.1379, 0], ["Te", "4h", 0.1374, 0.4024, 0.5]], "relaxed_in": "r²SCAN+rVV10", "starting_structure": "a calculated one from the Materials Project"}, "ground_state": {"method": "r²SCAN+rVV10", "program": "our DFT code", "energy_above_hull_meV_per_atom": 0, "magnetic_order": "none"}, "notes_on_the_results": {"notes": ["VASP then ran HSE06 on two of the defect's structures and on the perfect cell, with the atoms held. Those are the states that were stable in r²SCAN or might become so, and the hybrid hasn't tested any other charge. The valence-band top is the perfect cell's highest level, moved by r²SCAN's step from its k-point to the true top, and the gap of 1.8 eV is HSE06's by our DFT code. These values leave out spin–orbit coupling, which narrows the ground state's gap by 0.06 eV.", "As the Fermi level rises through the gap, the defect's charge goes from 0 to −1. (0/−1) isn't settled: at a charge of 0, the study in r²SCAN, with self-interaction taken out, traps its hole, and the hybrid binds it less than that study does, and by under 0.6 eV if at all, on a structure from that study. It isn't known whether the defect can turn positive.", "Counting from the valence-band top, the study from r²SCAN+rVV10's energies, in the same gap, has (0/−1) at 0.45 eV. That study's energy at a charge of 0 isn't plain r²SCAN's, whose self-interaction tends to spread a carrier. The trapped hole's energy is taken from its orbital, as calculated in the same structure without that carrier.", "At a charge of −1, its 3 nearest Cs (at first 3.76 to 3.99 Å away) move by 0.3 to 0.6 Å inwards, and its 8 nearest Te (at first 3.83 to 4.09 Å away) move about 0.1 Å outwards.", "With self-interaction taken out, the study in r²SCAN traps a hole 0.45 eV from the valence-band top, at a charge of 0. Methods can differ by half an eV or more on such a carrier, even on one structure.", "These further numbers aren't settled. A state at a charge of 0 isn't counted, since a carrier is bound less than in r²SCAN with its self-interaction taken out. If it is counted, then by HSE06's own states, at 0 and −1, (0/−1) lies 0.13 eV above the valence-band top.", "No starting structure put a second hole into the first one's distortion, so a state with two may lie lower than any here, which would deepen its level or add one.", "The remaining notes are on the crystal's structure and ground state.", "Only estimates put some other structures of this formula higher, so one may still be lower. They rest on stored DFT results in our DFT code's r²SCAN and VASP's r²SCAN, shifted by a fit to the scale of our DFT code's r²SCAN+rVV10. Only the shift depends on structures that a learned potential relaxed."]}, "run_times": {"this_property": ["Our DFT code, r²SCAN single point, 2 runs (8 atoms): 5 s (24 k-points) and 7 s (120 k-points) on 4 vCPUs (AMD EPYC 9R45).", "Our DFT code, r²SCAN single point with band energies, 4 runs (8 atoms): from 5 s (24 k-points, bands at 17 k-points) to 22 s (24 k-points, bands at 71 k-points) on 4 vCPUs, summing to 65 s.", "Our DFT code, HSE06 single point with band energies (8 atoms, 64 k-points, bands at 3 k-points): 1.8 min on 32 vCPUs (AMD EPYC).", "Our DFT code, r²SCAN DFPT Γ-point phonons, permittivity and Born charges with their ground state (8 atoms, 64 k-points, further k-points of its own for the field's response): 3.8 min on 4 vCPUs (Intel Xeon 6975P-C).", "pydefect, finite-size charge corrections, 21 runs: 2 to 3 s each on 4 vCPUs, summing to 48 s.", "Its runs, timed or not, include those on the perfect crystal, and the semilocal search for the defect's structures."]}}